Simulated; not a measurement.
{"material": "amorphous B₀.₉Ti₀.₁O₁.₅₅ on GaN", "family": "amorphous insulators on GaN and silicon carbide", "design": {"channel": "GaN", "host": "B", "guest": "Ti", "share": 0.1, "nitrogen": 0}, "what": "one cell of amorphous B₀.₉Ti₀.₁O₁.₅₅", "formula": "Ti5B46O79", "method": "Quenched from the melt with the learned potential PET-MAD, which also gave the vibrations, and relaxed with its cell in r²SCAN (our DFT code). The gap with vibrations is from one snapshot, so its difference from the gap at rest is noisy. A gap is at Γ. It passes over one filled level for every 20 anions, and up to as many empty ones that are spread over fewer than ten atoms. The optical permittivity is from r²SCAN in VASP.", "check_against_measurements": {"summary": "Barriers for holes were compared with 18 photoemission values from three groups, mostly of simple oxides on GaN. A change of insulator within one group's values was 0.63 eV off, against 1.03 eV for predicting no change, but among the metal oxides alone it was hardly better than predicting no change. Barriers for electrons failed the same check (1.6 eV off, no better than no change), and oxynitrides, the interface's own dipole and the other properties are unchecked.", "properties": {"barrier for holes": {"bar": "missed, with an error in a change of 0.63 eV, where 0.5 was allowed and predicting no change gives 1.03", "least_change_taken_as_resolved": "0.65 eV"}}, "failed": {"barrier for electrons": "an error in a change of 1.63 eV, against a bar of 0.50 and 1.60 for predicting no change"}}, "caveats": ["The hybrid's gaps of these glasses can miss those of real films by about 2 eV either way. Silica's is 9.9 eV against a measured 8.9 (Afanas'ev and Stesmans, 2000), and MgO's barriers on GaN are 2.3 eV for holes and 0.1 for electrons, against a measured 1.2 and 2.8 (Supardan and colleagues, 2019)."], "caution": "Some of these results are doubtful; see the notes after them.", "quench_ps": 13.8, "partly_crystallised": false, "density_g_cm3": 1.645, "optical_permittivity_zz": 2.115, "gap_ev": {"r2scan": 4.703, "hse06": 6.081, "dielectric_dependent_pbe0": 9.354, "dielectric_dependent_pbe0_with_vibrations": 8.948}, "cations": {"B": {"anions_around": 2.978, "median_bond_angstrom": 1.367}, "Ti": {"anions_around": 4.4, "median_bond_angstrom": 1.821}}, "largest_force_left_ev_angstrom": 0.035, "structure_from_learned_potential": {"lattice_angstrom": [[12.313, 0.0, 0.0], [0.0, 12.313, 0.0], [0.0, 0.0, 12.313]], "sites_fractional": [["O", 0.8131, 0.6059, 0.1979], ["O", 0.2568, 0.2441, 0.9854], ["O", 0.6152, 0.8379, 0.9846], ["O", 0.8473, 0.8745, 0.7506], ["B", 0.9675, 0.8349, 0.0164], ["O", 0.1663, 0.0535, 0.2696], ["O", 0.0281, 0.1475, 0.9619], ["O", 0.128, 0.4992, 0.8965], ["O", 0.6501, 0.8676, 0.1738], ["B", 0.9848, 0.8946, 0.1985], ["O", 0.6575, 0.7217, 0.4815], ["B", 0.5202, 0.5874, 0.2547], ["Ti", 0.8517, 0.381, 0.8708], ["B", 0.5129, 0.8681, 0.9548], ["B", 0.8722, 0.907, 0.8556], ["B", 0.3487, 0.4777, 0.713], ["O", 0.409, 0.5722, 0.7185], ["O", 0.3954, 0.1112, 0.9948], ["B", 0.6207, 0.3846, 0.8872], ["B", 0.0865, 0.8714, 0.4844], ["O", 0.3421, 0.0149, 0.5513], ["O", 0.1697, 0.041, 0.6591], ["O", 0.6455, 0.0574, 0.2079], ["O", 0.1551, 0.9942, 0.8496], ["B", 0.5425, 0.1858, 0.5291], ["B", 0.2973, 0.1454, 0.0258], ["O", 0.4758, 0.5467, 0.3493], ["O", 0.5721, 0.261, 0.4535], ["O", 0.0105, 0.79, 0.2296], ["O", 0.457, 0.1605, 0.7997], ["O", 0.2935, 0.3207, 0.3239], ["B", 0.7101, 0.014, 0.8721], ["O", 0.9886, 0.7306, 0.0477], ["O", 0.6033, 0.2361, 0.2631], ["Ti", 0.3381, 0.7369, 0.7491], ["B", 0.1588, 0.1014, 0.1694], ["O", 0.8008, 0.5062, 0.4477], ["B", 0.1284, 0.0566, 0.7626], ["O", 0.6189, 0.4991, 0.4739], ["O", 0.0656, 0.42, 0.0649], ["B", 0.2129, 0.8995, 0.8563], ["B", 0.7095, 0.4509, 0.4216], ["O", 0.4269, 0.8615, 0.0242], ["O", 0.244, 0.648, 0.3197], ["O", 0.2748, 0.4877, 0.2298], ["O", 0.3131, 0.6902, 0.8889], ["B", 0.0002, 0.1797, 0.859], ["O", 0.5164, 0.9712, 0.6689], ["B", 0.9683, 0.7336, 0.5502], ["O", 0.6136, 0.4638, 0.807], ["O", 0.002, 0.6018, 0.1895], ["O", 0.5646, 0.8901, 0.5003], ["B", 0.4175, 0.8847, 0.1346], ["O", 0.331, 0.3265, 0.1382], ["B", 0.3005, 0.3784, 0.2293], ["O", 0.2786, 0.4534, 0.7929], ["O", 0.4536, 0.6303, 0.1786], ["B", 0.3102, 0.316, 0.6044], ["O", 0.3565, 0.4163, 0.6226], ["O", 0.7981, 0.443, 0.7492], ["B", 0.6396, 0.8169, 0.5324], ["B", 0.2338, 0.4648, 0.8924], ["O", 0.6881, 0.5793, 0.6716], ["O", 0.9502, 0.8527, 0.908], ["O", 0.2407, 0.0829, 0.0982], ["O", 0.2339, 0.6864, 0.6594], ["O", 0.6826, 0.6961, 0.0935], ["B", 0.2497, 0.738, 0.9664], ["B", 0.5389, 0.9823, 0.5582], ["O", 0.9917, 0.9751, 0.2722], ["O", 0.9019, 0.437, 0.1737], ["B", 0.7455, 0.8833, 0.711], ["B", 0.458, 0.6316, 0.6343], ["O", 0.5579, 0.0777, 0.5076], ["O", 0.9839, 0.8278, 0.4916], ["O", 0.7099, 0.8433, 0.6189], ["B", 0.5927, 0.9646, 0.1867], ["Ti", 0.7467, 0.6144, 0.539], ["O", 0.2324, 0.477, 0.4198], ["B", 0.9055, 0.5467, 0.1881], ["B", 0.6478, 0.8, 0.087], ["B", 0.6047, 0.1605, 0.1827], ["O", 0.111, 0.9615, 0.4259], ["O", 0.2569, 0.3026, 0.5085], ["O", 0.482, 0.9621, 0.1802], ["O", 0.671, 0.9417, 0.7812], ["Ti", 0.3132, 0.6836, 0.1896], ["O", 0.346, 0.8273, 0.1956], ["O", 0.1967, 0.8355, 0.9466], ["O", 0.2876, 0.4355, 0.9849], ["B", 0.0132, 0.1961, 0.0599], ["B", 0.7074, 0.6275, 0.1781], ["O", 0.0532, 0.6835, 0.6016], ["B", 0.9689, 0.3789, 0.1087], ["B", 0.0476, 0.4698, 0.9661], ["O", 0.4662, 0.5945, 0.5322], ["O", 0.4927, 0.9004, 0.8487], ["O", 0.7048, 0.3609, 0.3609], ["B", 0.5206, 0.546, 0.4511], ["O", 0.9412, 0.4811, 0.9345], ["B", 0.2604, 0.3681, 0.419], ["O", 0.0498, 0.1333, 0.7708], ["O", 0.0711, 0.1665, 0.1489], ["O", 0.5715, 0.1861, 0.0831], ["O", 0.2806, 0.8704, 0.7738], ["O", 0.1701, 0.8249, 0.5421], ["O", 0.9576, 0.9161, 0.0919], ["O", 0.8133, 0.9899, 0.9024], ["O", 0.9255, 0.258, 0.8383], ["B", 0.6995, 0.4958, 0.7432], ["B", 0.0017, 0.7075, 0.1561], ["B", 0.551, 0.9384, 0.764], ["O", 0.6311, 0.5824, 0.2444], ["B", 0.2593, 0.0253, 0.6049], ["O", 0.7208, 0.3654, 0.9352], ["O", 0.6421, 0.0868, 0.9046], ["O", 0.2354, 0.6874, 0.0647], ["O", 0.9372, 0.2776, 0.0758], ["O", 0.5327, 0.3256, 0.9141], ["O", 0.4676, 0.7374, 0.6657], ["O", 0.3236, 0.2338, 0.6777], ["O", 0.8695, 0.6878, 0.5588], ["B", 0.4296, 0.2027, 0.7045], ["B", 0.2911, 0.3376, 0.0342], ["O", 0.5061, 0.2242, 0.6249], ["Ti", 0.5189, 0.1782, 0.9408], ["B", 0.1533, 0.7311, 0.5999], ["B", 0.2483, 0.5383, 0.328], ["B", 0.6264, 0.2806, 0.3592], ["B", 0.0882, 0.9983, 0.3246]]}, "structure_after_r2scan": {"lattice_angstrom": [[13.547, 0.138, 0.642], [0.138, 12.397, 0.395], [0.642, 0.395, 12.072]], "sites_fractional": [["O", 0.7608, 0.5588, 0.1343], ["O", 0.3124, 0.2842, 0.9901], ["O", 0.5757, 0.8341, 0.9659], ["O", 0.84, 0.8633, 0.7494], ["B", 0.9416, 0.8417, 0.0148], ["O", 0.2058, 0.0487, 0.259], ["O", 0.0726, 0.1832, 0.9815], ["O", 0.1205, 0.5334, 0.9199], ["O", 0.6219, 0.8426, 0.152], ["B", 0.0284, 0.8638, 0.1724], ["O", 0.7006, 0.7301, 0.4637], ["B", 0.5124, 0.6218, 0.2665], ["Ti", 0.8837, 0.4081, 0.8704], ["B", 0.4855, 0.8796, 0.9463], ["B", 0.8472, 0.8995, 0.8529], ["B", 0.3241, 0.4719, 0.7392], ["O", 0.3688, 0.5713, 0.7284], ["O", 0.4413, 0.1541, 0.9819], ["B", 0.6766, 0.377, 0.8677], ["B", 0.104, 0.8478, 0.4688], ["O", 0.3142, 0.0295, 0.5578], ["O", 0.1467, 0.043, 0.668], ["O", 0.6439, 0.0151, 0.215], ["O", 0.1468, 0.9986, 0.8655], ["B", 0.5288, 0.1704, 0.5191], ["B", 0.3484, 0.1838, 0.0231], ["O", 0.4777, 0.6051, 0.3772], ["O", 0.5668, 0.2567, 0.4532], ["O", 0.0058, 0.7593, 0.2107], ["O", 0.4057, 0.071, 0.7593], ["O", 0.271, 0.3376, 0.3571], ["B", 0.6984, 0.0038, 0.8405], ["O", 0.9094, 0.742, 0.0588], ["O", 0.6495, 0.1833, 0.2918], ["Ti", 0.2901, 0.7306, 0.7475], ["B", 0.2109, 0.1174, 0.1666], ["O", 0.7675, 0.5132, 0.3836], ["B", 0.1186, 0.0628, 0.7789], ["O", 0.6004, 0.4867, 0.4508], ["O", 0.0425, 0.436, 0.078], ["B", 0.2012, 0.9041, 0.8684], ["B", 0.6834, 0.453, 0.3882], ["O", 0.4103, 0.8847, 0.0311], ["O", 0.2501, 0.6674, 0.3515], ["O", 0.2831, 0.5101, 0.2619], ["O", 0.2922, 0.6931, 0.8984], ["B", 0.0285, 0.2058, 0.8859], ["O", 0.5034, 0.9431, 0.6515], ["B", 0.9908, 0.7035, 0.5051], ["O", 0.674, 0.4407, 0.7706], ["O", 0.915, 0.6009, 0.2005], ["O", 0.6078, 0.8881, 0.4995], ["B", 0.412, 0.9043, 0.1413], ["O", 0.3163, 0.3485, 0.1657], ["B", 0.2895, 0.3994, 0.2598], ["O", 0.2585, 0.4497, 0.8281], ["O", 0.4482, 0.6621, 0.194], ["B", 0.2954, 0.3108, 0.638], ["O", 0.3435, 0.4025, 0.6584], ["O", 0.8502, 0.4579, 0.7352], ["B", 0.6819, 0.8194, 0.5238], ["B", 0.212, 0.4848, 0.9243], ["O", 0.7425, 0.5525, 0.6195], ["O", 0.9268, 0.8718, 0.9075], ["O", 0.296, 0.1129, 0.0959], ["O", 0.182, 0.6746, 0.6955], ["O", 0.6534, 0.686, 0.0549], ["B", 0.2505, 0.7486, 0.9856], ["B", 0.556, 0.9692, 0.5531], ["O", 0.0851, 0.9274, 0.2244], ["O", 0.8765, 0.4206, 0.167], ["B", 0.757, 0.8889, 0.6951], ["B", 0.4239, 0.6283, 0.6388], ["O", 0.5651, 0.0694, 0.5002], ["O", 0.0189, 0.7991, 0.4474], ["O", 0.7451, 0.8343, 0.6045], ["B", 0.5832, 0.9421, 0.1799], ["Ti", 0.7827, 0.6139, 0.4847], ["O", 0.2357, 0.4946, 0.4588], ["B", 0.8496, 0.528, 0.1685], ["B", 0.6141, 0.7876, 0.0593], ["B", 0.6331, 0.1257, 0.2056], ["O", 0.1427, 0.9339, 0.406], ["O", 0.2404, 0.3148, 0.5497], ["O", 0.485, 0.966, 0.175], ["O", 0.6913, 0.9667, 0.7362], ["Ti", 0.3191, 0.7133, 0.2152], ["O", 0.3428, 0.8559, 0.2174], ["O", 0.1995, 0.8454, 0.9687], ["O", 0.2491, 0.4603, 0.024], ["B", 0.0612, 0.2139, 0.0884], ["B", 0.6748, 0.6156, 0.1416], ["O", 0.046, 0.6595, 0.587], ["B", 0.9641, 0.3752, 0.1293], ["B", 0.0364, 0.4959, 0.98], ["O", 0.4895, 0.5761, 0.5707], ["O", 0.4686, 0.9099, 0.8412], ["O", 0.6874, 0.3572, 0.3383], ["B", 0.5246, 0.5579, 0.4643], ["O", 0.9465, 0.5104, 0.9376], ["B", 0.2484, 0.3836, 0.4569], ["O", 0.0549, 0.1478, 0.7945], ["O", 0.1341, 0.1895, 0.1551], ["O", 0.6095, 0.1745, 0.1065], ["O", 0.2533, 0.8697, 0.7742], ["O", 0.1527, 0.8111, 0.5584], ["O", 0.992, 0.9063, 0.0759], ["O", 0.7746, 0.9664, 0.9005], ["O", 0.962, 0.2886, 0.8744], ["B", 0.756, 0.4841, 0.7087], ["B", 0.9421, 0.7006, 0.1575], ["B", 0.4599, 0.9774, 0.7489], ["O", 0.6093, 0.5953, 0.2345], ["B", 0.2328, 0.0309, 0.611], ["O", 0.7583, 0.3759, 0.9269], ["O", 0.6327, 0.0779, 0.8825], ["O", 0.2552, 0.7068, 0.0927], ["O", 0.9771, 0.2663, 0.1333], ["O", 0.598, 0.313, 0.9029], ["O", 0.4006, 0.7347, 0.6412], ["O", 0.3046, 0.2161, 0.7019], ["O", 0.9096, 0.6526, 0.4794], ["B", 0.39, 0.1547, 0.6836], ["B", 0.2928, 0.3663, 0.0582], ["O", 0.4582, 0.1954, 0.6016], ["Ti", 0.5717, 0.18, 0.9684], ["B", 0.1264, 0.7138, 0.6142], ["B", 0.2543, 0.5583, 0.3618], ["B", 0.6334, 0.2653, 0.3604], ["B", 0.1427, 0.9684, 0.2968]]}, "notes_on_the_results": {"known_limit": "Against 12 measured cases on GaN and SiC, ten of this method's conduction edges were within about 0.8 eV, as often high as low. MgO's was about 3 eV too low, and that of an oxide of Al and Ti 1.5 eV too high. So a change in the barrier for electrons between insulators was no better than predicting none. "}, "run_times": ["r²SCAN and HSE06 on the channel's crystal in our DFT code (4 atoms): 11 s on 16 vCPUs (Intel Xeon).", "melt, quench and vibrations of the glass with PET-MAD, 6 runs (130 atoms): 2,050 to 2,421 s each on 4 vCPUs (Intel Xeon).", "r²SCAN relaxation of the glass in our DFT code, 6 runs (130 atoms): 234 to 874 s each on 16 vCPUs (AMD EPYC).", "levels of the glass in our DFT code, once with HSE06 and twice with dielectric-dependent PBE0, 6 runs (130 atoms): 256 to 439 s each on 16 vCPUs (AMD EPYC).", "melt and quench of the insulator on the channel with PET-MAD, 10 runs (307 atoms): 1,335 to 2,073 s each on 16 vCPUs (AMD EPYC, Intel Xeon).", "r²SCAN relaxation of the stack in our DFT code, 10 runs (397 atoms): 421 to 1,012 s each on 16 vCPUs (AMD EPYC, Intel Xeon)."]}